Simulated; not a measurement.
{"formula": "Sc5IrPt4", "space_group": "P4/mmm", "property": "Mössbauer parameters", "of": {"nucleus": "193Ir"}, "method": {"name": "r²SCAN", "program": "dft", "known_error": "These runs use the DFT code's usual PAW data, as the ground state did."}, "notes": ["The hyperfine field rests on the calculated magnetic order, leaves out its orbital and dipolar parts, which can be as large, and isn't given as a value. It has hardly been tested at this nucleus, and may be several times off.", "Spin–orbit coupling is left out, which can move the gradients at and beside Ir and Pt. In our tests it moved some heavy elements' by next to nothing, and Bi's in Bi₂Se₃ by over half.", "The gradients are those of the magnetic state, whose order, uneven filling of the orbitals or slight distortion can give a site a gradient or an asymmetry that the structure's symmetry forbids."], "caution": "Some of these results are doubtful; see the notes after them.", "structure": {"cell": {"a": 3.26, "c": 16.455}, "sites": [["Sc", "1a", 0, 0, 0], ["Sc", "2g", 0, 0, 0.2022], ["Sc", "2g", 0, 0, 0.4028], ["Ir", "1d", 0.5, 0.5, 0.5], ["Pt", "2h", 0.5, 0.5, 0.1015], ["Pt", "2h", 0.5, 0.5, 0.3024]], "relaxed_in": "r²SCAN", "starting_structure": "a calculated one from the Alexandria database"}, "values": {"sites": {"Ir": {"isomer_shift_mm_per_s": 1.24, "quadrupole_splitting_mm_per_s": -0.01, "contact_hyperfine_field_T": null}}}, "ground_state": {"method": "r²SCAN", "program": "dft", "energy_above_hull_meV_per_atom": 17, "magnetic_order": "ferromagnetic", "kind_of_order_is_decided_in_this_method": false}, "notes_on_the_results": {"notes": ["The parameters are for atoms at rest. Velocities are for the γ ray of 73 keV. The splitting has the sign of eQVzz, for the ground level's tabulated quadrupole moment Q of +751 mb (Stone, IAEA, INDC(NDS)-0833, 2021).", "At Ir, a coarser mesh of k-points changes the quadrupole splitting by 0.01 mm/s.", "So its gradient, in 10²¹ V/m², isn't given as a value: Vzz = −0.083 along c and η = 0.", "At Ir the calculation gives a contact hyperfine field of +40.0 T, counted as positive along the crystal's net spin moment.", "By Löwdin's projections in the DFT code, Ir's d orbitals hold 8.14 electrons, and dxy + dx²−y² − (dxz + dyz)/2 − dz² is −0.05, with z along the axis of Vzz. These counts move charge from anions to cations, so they compare only between sites with like neighbours, and to about 0.03 electron. A positive imbalance makes Vzz more positive, but uneven p orbitals, which aren't counted, often outweigh it.", "The isomer shift is against Ir metal, from the density at the nucleus by a straight line that is fitted to the measured shifts of 7 sites. So few sites make the known error itself unsure, and five of them are complex ions, which we calculated in salts of our own choice.", "The remaining notes are on the crystal's structure and ground state.", "The magnetic order is undecided, since the lowest states are too close to rank with confidence. DFT often gives a metal weak moments that the real one lacks, so this one's may not be real."]}, "run_times": {"this_property": ["r²SCAN single point with electric field gradients (10 atoms, 2,352 k-points, spin-polarised): 1.9 min on 16 vCPUs (Intel Xeon).", "r²SCAN single point with electric field gradients on a coarser k-mesh as a check (10 atoms, 1,176 k-points, spin-polarised): 3.0 min on 4 vCPUs (Intel Xeon).", "r²SCAN single point (10 atoms, 484 k-points, spin-polarised): 71 s on 4 vCPUs (AMD EPYC).", "Together these used 46 vCPU-minutes."]}}